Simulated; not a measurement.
{"formula": "Pb3O4", "space_group": "P4_2/mbc", "property": "the gap and the moments in a hybrid functional", "method": {"name": "a hybrid functional, starting from the crystal as relaxed in r²SCAN", "program": "dft", "settings": {"hybrid": "PBE0"}, "run_in": "PBE0", "as_run": ["The DFT code calculated the crystal as relaxed in r²SCAN, with no atom moved, in PBE0, which has 25% exact exchange at every range, with the rest of exchange and correlation from PBE."], "in_general": "Bands and any moments are made self-consistent in the hybrid from the ground state's magnetic order, with atoms held and without spin–orbit coupling. The less a crystal screens, the more exact exchange it needs. In our tests against 125 nonmagnetic solids' measured gaps, HSE06 was mostly nearer where PBE0 gave under 5 eV, which averaged 0.5 too wide. PBE0 was nearer above. Beyond 6.5 eV both fell short. The DFT code gives the levels and the moments, and our own scripts find the band edges among them.", "caveats": ["Spin–orbit coupling, which is left out, may narrow this gap. In our tests on 186 insulators with lead, pooled over methods from PBE and r²SCAN to hybrids and G₀W₀, it took 0.3 eV off the gap in the median, and up to 1.4."]}, "notes": ["The DFT code calculated the crystal as relaxed in r²SCAN, with no atom moved, in PBE0, which has 25% exact exchange at every range, with the rest of exchange and correlation from PBE."], "values": {"band_gap_by_PBE0_in_eV": 2.77}, "structure": {"cell": {"a": 8.902, "c": 6.631}, "sites": [["Pb", "4d", 0, 0.5, 0.25], ["Pb", "8h", 0.1453, 0.1641, 0], ["O", "8g", 0.3289, 0.8289, 0.25], ["O", "8h", 0.0945, 0.6342, 0]], "relaxed_in": "r²SCAN", "starting_structure": "a measured one from the Crystallography Open Database"}, "notes_on_the_results": {"notes": ["Band gap (PBE0): 2.77 eV, indirect, from M to Γ. The least direct gap is 2.84 eV, at Γ. Spin–orbit coupling, which is left out, may narrow this gap. In our tests on 186 insulators with lead, pooled over methods from PBE and r²SCAN to hybrids and G₀W₀, it took 0.3 eV off the gap in the median, and up to 1.4. r²SCAN's own gap is 1.52 eV, and its least direct gap is 1.60 eV."]}, "run_times": {"this_calculation": ["PBE0 single point (28 atoms, 16 k-points): 21 s on 16 vCPUs (AMD EPYC)."]}}